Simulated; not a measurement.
{"formula": "Rh4PtAl5", "space_group": "P4/mmm", "property": "relaxed structure and formation energy", "method": {"name": "r²SCAN", "program": "dft", "known_error": "On alloys and other crystals with few anions or none in our tests, it missed measured formation enthalpies by 0.05 eV per atom and volumes by 1.5% on average. Its competing phases and elements may have used any of our builds. Put on one zero, their energies agreed within 0.13 meV per atom in nine of ten, but about one magnetic run in fifty ended in another state."}, "notes": ["A learned potential took the relaxation's first steps, and DFT finished it. No distortion of lower symmetry was looked for, except any that an order of spins or orbitals brings, so the crystal may be unstable against one.", "The values with spin–orbit coupling rest on a further run, with no atom moved. All the others leave it out.", "The hull is built from a list of measured and predicted phases of these elements, in the same method. Most of those were relaxed by a learned potential and then loosely by DFT, which in a few left the potential's cell as it was.", "In our tests the cohesive energies of 22 transition metals missed by 0.4 eV per atom on average, and a compound carries its elements' errors in proportion.", "The states at the Fermi level are averaged over about 0.1 eV.", "A label such as Rh1 counts that element's sites, in the structure's order.", "The formation energy is relative to fcc Rh, fcc Pt and fcc Al.", "Our list of phases has no other structure of this formula, so none was compared."], "values": {"formation_energy_eV_per_atom": -1.116, "energy_above_hull_meV_per_atom": 39, "cohesive_energy_eV_per_atom": 5.66, "band_gap_eV": 0.0, "states_at_fermi_level_per_eV_per_atom": 0.38, "unenhanced_sommerfeld_coefficient_mJ_per_K2_per_mol_of_atoms": 0.9, "density_g_per_cm3": 9.16, "volume_Å3_per_atom": 13.45, "magnetic_order": "none", "formation_energy_with_spin_orbit_eV_per_atom": -1.107, "band_gap_with_spin_orbit_eV": 0.0, "states_at_fermi_level_with_spin_orbit_per_eV_per_atom": 0.38, "dimensions_of_bonding": 3, "is_polar": false, "nearest_neighbours_Å": {"Rh–Al": 2.57, "Pt–Al": 2.62}, "neighbours": {"Rh1": "8 Al (4 at 2.57 and 4 at 2.60 Å), 1 Pt at 2.94 Å and 5 Rh (1 at 2.95 and 4 at 3.02 Å)", "Rh2": "8 Al (4 at 2.59 and 4 at 2.60 Å) and 6 Rh (2 at 2.95 and 4 at 3.02 Å)", "Pt": "8 Al at 2.62 Å, 2 Rh at 2.94 Å and 4 Pt at 3.02 Å", "Al1": "8 Rh at 2.60 Å and 6 Al (2 at 2.94 and 4 at 3.02 Å)", "Al2": "4 Rh at 2.57 Å, 4 Pt at 2.62 Å and 6 Al (1 at 2.91, 4 at 3.02 and 1 at 3.04 Å)", "Al3": "8 Rh (4 at 2.59 and 4 at 2.60 Å) and 6 Al (1 at 2.91, 1 at 2.94 and 4 at 3.02 Å)"}, "lowest_mixture_of_other_formulas": [{"formula": "RhAl", "space_group": "Pm-3m", "share_of_atoms": 0.8, "formation_energy_eV_per_atom": -1.167, "structure_is_from": "the Materials Project"}, {"formula": "PtAl", "space_group": "P2_13", "share_of_atoms": 0.2, "formation_energy_eV_per_atom": -1.11, "structure_is_from": "the Materials Project"}], "energy_above_that_mixture_meV_per_atom": 39}, "structure": {"cell": {"a": 3.021, "c": 14.738}, "sites": [["Rh", "2g", 0, 0, 0.1998], ["Rh", "2g", 0, 0, 0.3999], ["Pt", "1a", 0, 0, 0], ["Al", "1d", 0.5, 0.5, 0.5], ["Al", "2h", 0.5, 0.5, 0.1031], ["Al", "2h", 0.5, 0.5, 0.3005]], "relaxed_in": "r²SCAN", "before_relaxation": {"source": "a calculated one from the Alexandria database", "space_group": "P4/mmm", "cell": {"a": 2.976, "c": 15.568}, "sites": [["Rh", "2g", 0, 0, 0.2056], ["Rh", "2g", 0, 0, 0.4024], ["Pt", "1a", 0, 0, 0], ["Al", "1d", 0.5, 0.5, 0.5], ["Al", "2h", 0.5, 0.5, 0.1063], ["Al", "2h", 0.5, 0.5, 0.3035]]}}, "notes_on_the_results": {"notes": ["No lower state came from starting with parallel or opposed spins."]}, "run_times": {"relaxation_and_ground_state": ["The learned potential PET-MAD, first guess at the structure, which DFT may not use (10 atoms): 17 s on 4 vCPUs (Intel Xeon).", "r²SCAN single point, 11 runs: from 8 s (10 atoms, 256 k-points, light settings) to 30 s (20 atoms, 128 k-points, spin-polarised, light settings) on 4 vCPUs (AMD EPYC), summing to 3.1 min.", "r²SCAN relaxation (10 atoms, 288 k-points, 9 steps): 24 s on 4 vCPUs (AMD EPYC).", "r²SCAN relaxation (10 atoms, 676 k-points, 4 steps): 10 s on 16 vCPUs (AMD EPYC).", "r²SCAN single point with band energies (10 atoms, 324 k-points, bands at 169 k-points): 8 s on 16 vCPUs (AMD EPYC).", "r²SCAN single point with density of states (10 atoms, 162 k-points, 1,296-point k-mesh for the density of states): 17 s on 4 vCPUs (AMD EPYC).", "r²SCAN+SOC single point with density of states (10 atoms, 162 k-points, 1,296-point k-mesh for the density of states): 16 s on 16 vCPUs (AMD EPYC).", "Together these used 25 vCPU-minutes."]}}